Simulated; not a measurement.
{"formula": "Rb2Ac2ZrS6", "space_group": "C2/m", "property": "effective masses", "method": {"name": "r²SCAN+rVV10 without spin–orbit coupling or phonons, as the bare bands' conductivity masses, averaged over each edge's carriers at 300 K", "program": "The DFT code and BoltzTraP2 26.3.1"}, "notes": ["A carrier's mass is the harmonic mean over directions.", "The distance to the next band is the least at one k-point, among the states within 0.1 eV of the edge.", "Spin–orbit coupling on its heavy atoms can change the masses markedly.", "Coordinates of k are in the reciprocal axes of the conventional cell.", "The remaining notes are on the crystal's structure and ground state.", "The gap in r²SCAN+rVV10 is typically 20 to 30% too narrow, by our tests."], "caution": "Some of these results are doubtful; see the notes after them.", "structure": {"cell": {"a": 7.363, "b": 12.475, "c": 8.076, "beta": 107.66}, "sites": [["Rb", "4g", 0, 0.1709, 0], ["Ac", "4h", 0, 0.3348, 0.5], ["Zr", "2c", 0, 0, 0.5], ["S", "4i", 0.225, 0, 0.3071], ["S", "8j", 0.2132, 0.1497, 0.6927]], "relaxed_in": "r²SCAN+rVV10", "starting_structure": "a calculated one from the Alexandria database"}, "values": {"electron_mass_mₑ": 0.9, "electron_masses_by_direction_mₑ": {"along b": 0.62, "at 12° from [101]": 0.83, "at 7° from [10−1]": 1.9}, "electron_density_of_states_mass_mₑ": 0.95, "effective_density_of_conduction_states_at_300_K_per_cm3": 2.3e+19, "conduction_bottom_at": "zone-boundary point k = (0, 1, 0)", "distance_to_the_next_conduction_band_eV": 0.23, "hole_mass_mₑ": 3.8, "hole_masses_by_direction_mₑ": {"at 2° from a": 2.6, "along b": 3.3, "at 2° from the normal to the ab plane": 9.2}, "hole_density_of_states_mass_mₑ": 6.9, "effective_density_of_valence_states_at_300_K_per_cm3": 4.5e+20, "valence_top_at": "zone-boundary point k = (0, 1, 0)", "distance_to_the_next_valence_band_eV": 0.01}, "ground_state": {"method": "r²SCAN+rVV10", "program": "dft", "energy_above_hull_meV_per_atom": 75, "magnetic_order": "none"}, "notes_on_the_results": {"on_the_method": {"known_error": "We have no test on bands as narrow as its holes', whose masses depend strongly on the functional, and whose real carriers often hop as small polarons, while in our tests the electrons' masses of 12 semiconductors were 8% off HSE06's."}}, "run_times": {"this_property": ["r²SCAN+rVV10 single point with band energies, 5 runs (11 atoms, 24 k-points): from 11 s (bands at 55 k-points) to 37 s (bands at 320 k-points) on 16 vCPUs (Intel Xeon), summing to 2.3 min.", "BoltzTraP2, band interpolation and Boltzmann transport (11 atoms, 9 bands, 582 irreducible k-points): 7 s on 4 vCPUs (Intel Xeon).", "Together these used 37 vCPU-minutes."]}}